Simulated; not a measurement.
{"formula": "FeRh2Se4", "space_group": "Cm", "property": "band gap", "method": {"name": "HSE06, without phonons or spin–orbit coupling", "program": "dft", "known_error": "In our tests on 44 magnetic insulators of 3d metals, HSE06 missed the measured gap, mostly an edge of absorption, by 0.7 eV on average, and was usually too wide."}, "notes": ["Whether the gap is direct is judged in the zone of the magnetic cell, which is twice as large as the crystal's primitive cell and folds its bands.", "HSE06 can open a false gap in a magnetic chalcogenide, pnictide or intermetallic compound of V, Cr, Fe, Co or Ni that is really a metal, or make a real gap far too wide: in one of our tests three times the measured one.", "The remaining notes are on the crystal's structure and ground state.", "Without a U, r²SCAN can turn an insulating sulfide or selenide with moments into a metal, as r²SCAN did GaV₄S₈ in our tests, though most such metals had no gap in HSE06 either.", "r²SCAN can give a metal moments that are too large, or that the real one lacks, and can choose the wrong order."], "caution": "The crystal's structure or ground state is in some doubt; see the notes after the results.", "values": {"band_gap_eV": 0.31, "gap_type": "indirect", "least_direct_gap_eV": 0.48}, "structure": {"cell": {"a": 12.651, "b": 3.647, "c": 6.238, "beta": 116.89}, "sites": [["Fe", "2a", 0, 0, 0], ["Rh", "2a", 0.253, 0, 0.3219], ["Rh", "2a", 0.528, 0, 0.6151], ["Se", "2a", 0.1533, 0, 0.8626], ["Se", "2a", 0.3759, 0, 0.764], ["Se", "2a", 0.6255, 0, 0.3388], ["Se", "2a", 0.8975, 0, 0.3013]], "relaxed_in": "r²SCAN", "starting_structure": "a calculated one from the Alexandria database"}, "ground_state": {"method": "r²SCAN", "program": "dft", "energy_above_hull_meV_per_atom": 45, "band_gap_eV": 0.0, "magnetic_order": "antiferromagnetic"}, "notes_on_the_results": {"notes": ["The remaining notes are on the crystal's structure and ground state.", "In its magnetic order, a distortion shifts atoms by up to 0.02 Å, which is averaged out in the structure that is given."]}, "run_times": {"this_property": ["HSE06 single point with band energies, 3 runs (14 atoms, 64 k-points, spin-polarised): from 4.1 min (bands at 8 k-points) to 7.6 min (bands at 7 k-points) on 16 vCPUs (Intel Xeon), summing to 18 min.", "PBEsol+U single point, 2 runs (14 atoms, 12 k-points, spin-polarised): 23 to 26 s each on 4 vCPUs (Intel Xeon).", "PBEsol+U search for the lowest filling of the orbitals (14 atoms, 12 k-points, spin-polarised, light settings): 2.5 min on 4 vCPUs (Intel Xeon).", "Together these used 5.2 vCPU-hours."]}}